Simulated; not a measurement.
{"formula": "Fr2NaAmCl6", "space_group": "Fm-3m", "property": "magnetic ordering temperature, exchange couplings and magnons", "method": {"name": "r²SCAN+rVV10 fit to collinear orders' energies, with a classical Monte Carlo", "program": "The DFT code and UppASD 6.0.2", "known_error": "Our tests had too few crystals with such spins to give its error."}, "notes": ["These values belong to the calculated collinear order, which may well not be the real one, and another order would have others.", "The couplings are from the energies of collinear orders, with the relaxed crystal held. 8 runs were made, in cells of up to 40 atoms. The k-meshes have 16 to 36 points. The order's distortion, which is averaged out of the structure, is left out of these runs too. It lowers the calculated order, so the model can understate that order's stability and its ordering temperature.", "The Curie–Weiss temperature is much rougher than an ordering temperature, and can have the wrong sign where couplings compete.", "With the same couplings, quantum spins S would have mean-field and Curie–Weiss temperatures (S + 1)/S times as large as these classical ones.", "The remaining notes are on the crystal's structure and ground state.", "Nearly all the compounds of Am and Fr from which the hull is built are copies of like elements' compounds, so a missing competing phase is likelier than usual.", "A partly filled 5f shell has several states in r²SCAN, and a calculation can end in one that is up to 0.1 eV per atom above the lowest, with another gap and another ranking of the magnetic orders. In our tests against measurement, r²SCAN bound trivalent americium too weakly, by about 0.8 eV for each Am atom, and tetravalent by 0.4. So it can make americium divalent where it really isn't.", "The ground state's moments on americium are the spins alone, without the orbital moments that spin–orbit coupling brings. In trivalent americium, the usual kind, the orbital moment cancels the spin, so americium may really have no moment.", "r²SCAN puts the filled 5f levels of americium too high and the empty ones too low, so the real gap may be much wider than r²SCAN's, as it was by 1.5 to 2 eV in our tests of three dioxides.", "With spin–orbit coupling a gap in r²SCAN+rVV10 is usually too narrow, so it needn't be nearer the real one than the gap without.", "r²SCAN+rVV10 can choose the wrong magnetic order, or give one to a crystal that really has none."], "caution": "Some of these results are doubtful; see the notes after them.", "values": {"curie_temperature_K": null}, "structure": {"cell": {"a": 10.816}, "sites": [["Fr", "8c", 0.25, 0.25, 0.25], ["Na", "4a", 0, 0, 0], ["Am", "4b", 0.5, 0.5, 0.5], ["Cl", "24e", 0.2511, 0, 0]], "relaxed_in": "r²SCAN+rVV10", "starting_structure": "a guess, made by putting other elements into another crystal's structure, with its cell estimated from like compounds, by learned potentials and a fit to DFT's volumes"}, "ground_state": {"method": "r²SCAN+rVV10", "program": "dft", "energy_above_hull_meV_per_atom": 0, "magnetic_order": "ferromagnetic", "kind_of_order_is_decided_in_this_method": false}, "notes_on_the_results": {"notes": ["The fit is too poor for any of the figures below to be given as a value. Such a misfit comes from couplings of more than two spins, from orbitals that are filled differently in different orders, or from longer couplings than could be fitted.", "They are fitted to E = −Σ J e·e over pairs of unit vectors, so a positive J favours parallel spins. There is 1 coupling, out to 7.6 Å, which takes in those of longer bonds. The fit misses the energies by 0.26 meV per spin, where those energies span 1.6 meV per spin. The spins are Am 6.0 μB, by the orders' net moments. Spin–orbit coupling is left out, and the functional describes the f moments of Am badly, so what follows may be far from the truth.", "The chief couplings in meV, each with the first atom's number of such neighbours: Am–Am +0.16 (12 at 7.65 Å).", "All of one atom's couplings add up to: Am +1.95 meV.", "In the model this order is stable against every small turn, so no spiral, canting or other order lies lower.", "In a classical Monte Carlo (UppASD) it orders at 6.0 K, against 7.5 K in mean field. The Curie–Weiss temperature is +7.5 K for these classical spins.", "Magnons, by UppASD's linear spin-wave theory without anisotropy: their band is 0.87 meV wide, and the stiffness D of ħω = Dq² is 6.3 meV Å². That is an exchange stiffness A of 0.05 pJ/m.", "The remaining notes are on the crystal's structure and ground state.", "The magnetic order is undecided, since the lowest states are too close to rank with confidence. The spins lie 7.6 Å or more apart and hardly couple, so they would be paramagnetic at all but the lowest temperatures.", "A distortion to a lower symmetry strains the crystal by up to 0.8% and shifts atoms by up to 0.02 Å, which is averaged out in the structure that is given."]}, "run_times": {"this_property": ["r²SCAN+rVV10 single point, 8 runs (spin-polarised): from 30 s (20 atoms, 36 k-points) to 26 min (40 atoms, 16 k-points) on 16 vCPUs (Intel Xeon), summing to 37 min.", "UppASD, classical Heisenberg Monte Carlo temperature scan with the model's ground state and spin waves (1 spin and 6 couplings per cell, supercells of some thousands of spins): 21 s on 16 vCPUs (AMD EPYC).", "Together these used 10 vCPU-hours."]}}